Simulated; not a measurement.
{"formula": "Ra2Ag5CmS6", "space_group": "C2/m", "property": "electric field gradients and quadrupole couplings", "method": {"name": "r²SCAN", "program": "dft", "known_error": "In our tests on 74 crystals, none a known magnet or with a U, 83 quadrupole couplings lay typically 10% from the measured ones, but small ones can be far off, and in four salts with nearly degenerate d orbitals Fe's Mössbauer splittings were mostly 1.6 to 3 times too large."}, "notes": ["The gradients are for atoms at rest. Vzz is the tensor's principal value of largest size. A coupling is the size of eQVzz/h, for the isotope's tabulated quadrupole moment Q (Stone, IAEA, INDC(NDS)-0833, 2021). A site's number counts its element's sites in the structure's order.", "Spin–orbit coupling is left out, which can move the gradients at and beside Cm. In our tests it moved some heavy elements' by next to nothing, and Bi's in Bi₂Se₃ by over half.", "We haven't compared a gradient at Ra with measurement, so the known error doesn't cover it.", "The gradients are those of the magnetic state, whose order, uneven filling of the orbitals or slight distortion can give a site a gradient or an asymmetry that the structure's symmetry forbids. Where it makes a site's atoms differ, the largest is given. An NQR line leaves out the hyperfine field of that order, which would split it.", "The remaining notes are on the crystal's structure and ground state.", "Nearly all the compounds of Cm and Ra from which the hull is built are copies of like elements' compounds, so a missing competing phase is likelier than usual.", "The gap in r²SCAN is typically 20 to 30% too narrow, by our tests.", "r²SCAN can choose the wrong magnetic order, or give one to a crystal that really has none."], "caution": "Some of these results are doubtful; see the notes after them.", "structure": {"cell": {"a": 14.171, "b": 4.281, "c": 11.22, "beta": 94.09}, "sites": [["Ag", "2a", 0, 0, 0], ["Ag", "4i", 0.0223, 0, 0.2528], ["Ag", "4i", 0.3615, 0, 0.0401], ["Ra", "4i", 0.2508, 0, 0.7101], ["Cm", "2d", 0, 0.5, 0.5], ["S", "4i", 0.1259, 0, 0.4517], ["S", "4i", 0.1582, 0, 0.0923], ["S", "4i", 0.4199, 0, 0.2623]], "relaxed_in": "r²SCAN", "starting_structure": "a guess, made by putting other elements into another crystal's structure, with its cell estimated from like compounds, by learned potentials and a fit to DFT's volumes"}, "values": {"sites": {"Ag1": {"Vzz_1e21_V_per_m2": -15.1, "asymmetry": 0.21}, "Ag2": {"Vzz_1e21_V_per_m2": 1.29, "asymmetry": 0.87}, "Ag3": {"Vzz_1e21_V_per_m2": 10.9, "asymmetry": 0.09}, "Ra": {"Vzz_1e21_V_per_m2": -4.98, "asymmetry": 1.0}, "Cm": {"Vzz_1e21_V_per_m2": null}, "S1": {"Vzz_1e21_V_per_m2": 3.05, "asymmetry": 0.64, "Vzz_axis": "towards a neighbouring Ag", "isotope": "33S", "quadrupole_coupling_size_MHz": 5.12, "highest_NQR_line_MHz": 2.73}, "S2": {"Vzz_1e21_V_per_m2": 4.33, "asymmetry": 0.09, "Vzz_axis": "at 14° to its shortest bond (to Ag)", "isotope": "33S", "quadrupole_coupling_size_MHz": 7.27, "highest_NQR_line_MHz": 3.64}, "S3": {"Vzz_1e21_V_per_m2": -1.8, "asymmetry": 0.01, "Vzz_axis": "at 84° to its shortest bond (to Ag)", "isotope": "33S", "quadrupole_coupling_size_MHz": 3.02, "highest_NQR_line_MHz": 1.51}}}, "ground_state": {"method": "r²SCAN", "program": "dft", "energy_above_hull_meV_per_atom": 0, "magnetic_order": "antiferromagnetic"}, "notes_on_the_results": {"notes": ["In 10²¹ V/m², Vzz comes out as +13.0 (asymmetry 0.62) at Cm. That isn't given as a value, since the f shell may be partly filled, and this calculation can't be relied on for which of its orbitals are filled.", "By Löwdin's projections, S1's p orbital along the axis of Vzz holds 1.59 electrons, and the two across it 1.60 each on average; S2's p orbital along the axis of Vzz holds 1.58 electrons, and the two across it 1.67 each on average; S3's p orbital along the axis of Vzz holds 1.65 electrons, and the two across it 1.61 each on average. These counts move charge from anions to cations, so they compare only between sites with like neighbours, and to about 0.03 electron. In our tests an imbalance of under 0.2 electron followed the gradient poorly.", "Where the asymmetry is near 1, Vzz's sign and axis say little."]}, "run_times": {"this_property": ["r²SCAN single point with electric field gradients (28 atoms, 60 k-points, spin-polarised): 2.2 min on 16 vCPUs (Intel Xeon).", "r²SCAN single point (28 atoms, 60 k-points, spin-polarised): 2.3 min on 16 vCPUs (Intel Xeon).", "Together these used 71 vCPU-minutes."]}}